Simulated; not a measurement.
{"subject": "Segregation of In to the coincidence interface of Rh(111) with β-Si3N4(0001)", "series": ["Guests at the coincidence interface of Rh(111) with β-Si3N4(0001), in which the guest changes", "In at the interfaces of Rh (fcc), in which the other material or the faces that meet changes"], "method": "Plane-wave PAW r²SCAN, at a cutoff of 510 eV, with no spin–orbit coupling, zero-point energy or entropy. The periodic cell has 293 sites and one guest for every 1.56 nm² of the interface, 13.4 Å from its images. Its size is fixed, and its second interface, whose atoms are held, is 10.7 Å away across the Rh. The learned potential PET-MAD proposed forms at the interface from 33 starts. r²SCAN relaxed 7 of those forms, mostly the likeliest to be lowest. The perfect crystal, in a cell of 108 sites, was searched likewise. The starts had the guest both on sites and in holes, and an atom that it replaces goes to the perfect crystal. A guest beside a vacancy wasn't tried, and a large one may lie lower there. Nor was it tried on the sites of the Si3N4 or inside that, where it may lie lower. Relaxations ran to 0.015 eV/Å, looser than the program's default, on 2 k-points with a Gaussian smearing of 0.25 eV. Each energy is a single point on 19 k-points, at a smearing of 0.15 eV, with a search for lower electronic states, extrapolated to no smearing. In those the program solves a few k-points and interpolates to the rest, which isn't its default, and the search's trials take a coarser mesh. The other cells' meshes are about as dense. The other methods are such single points on r²SCAN's lowest structures, scaled to their own volume of Rh: PBEsol (480 eV, lengths × 0.9943) and RPBE (480 eV, lengths × 1.0142). Neighbours are an element's atoms up to 1.25 times as far as its nearest. A segregation energy is a form's energy less that of the guest's lowest form in the perfect crystal, so a negative one means that the interface binds it. Whether the guest would dissolve or precipitate isn't tested.", "known_errors": "In our tests on 6 cases at interfaces, twice the area moved the lowest segregation energy by 0.04 eV on average (8% of the mean size, and at most 0.11 eV), and the change in the work of separation by 0.07 eV on average (8% of the mean size, and at most 0.18 eV). Harder searches on other potentials found a form over 0.05 eV lower, in the bulk or at the interface, in none of 20 random cases, and on the faces in 4 of 20. None of those tests had a compound wire or SiO2. ", "lab_check": "Too few measurements could be compared to pass or fail our segregation energies at interfaces. Against the only one, a loosely measured enthalpy at Al's interface with Al₂O₃, r²SCAN bound the guest too weakly, by 57% of the measured size.", "clean_interface": {"method": "r²SCAN", "surface_cells_of_wire_and_partner": [25, 3], "angle_between_their_shortest_lattice_vectors_deg": 30.0, "wire_strain_percent": 0, "partner_principal_strains_percent": [2.0, 2.0], "wire_thickness_A": 10.7, "partner_thickness_A": 12.0, "wire_atoms_in_a_full_layer": 25, "wire_atoms_added_at_the_interface": 0, "wires_outer_layers": [{"atoms": 25, "spacing_from_the_partners_first_layer_A": 1.95}], "pairs_across_the_interface": {"Rh-N": {"shortest_A": 2.08, "within_2.56_A": {"pairs_per_nm2": 11.5, "mean_A": 2.2}}, "Rh-Si": {"shortest_A": 2.26, "within_3.04_A": {"pairs_per_nm2": 19.2, "mean_A": 2.67}}}, "work_of_separation_J_m2": 2.5, "work_of_parting_one_layer_within_the_wire_J_m2": 3.88, "found_by": "learned potentials' searches over translations and the number of the wire's atoms, with the lowest forms relaxed in r²SCAN. The orientation and termination were chosen, and the interface was kept sharp."}, "in_the_perfect_crystal": [{"form": "in place of Rh", "r²SCAN": {"site_without_the_guest": {"neighbours": "12 Rh at a mean 2.69 Å", "Voronoi_volume_A3": 13.7}, "guest_to_neighbours_A": {"Rh": [2.74, 2.74, 2.74, 2.74, 2.74, 2.74, 2.74, 2.74, 2.74, 2.74, 2.74, 2.74]}, "guest_Voronoi_volume_A3": 14.5, "largest_move_of_the_host_A": 0.05, "guest_Bader_charge_e": 0.82, "guest_Hirshfeld_moment_muB": 0.0}, "PBEsol": {"guest_Hirshfeld_moment_muB": 0.0}, "RPBE": {"guest_Hirshfeld_moment_muB": 0.0}}], "at_the_interface": [{"form": "in place of Rh, 1.0 Å from the plane (the roomiest site)", "such_places_per_nm2": 1.92, "r²SCAN": {"site_without_the_guest": {"neighbours": "9 Rh at a mean 2.67 Å, 2 Si at a mean 3.23 Å and 5 N at a mean 3.43 Å", "Voronoi_volume_A3": 15.2}, "guest_to_neighbours_A": {"Rh": [2.67, 2.69, 2.71, 2.73, 2.77, 2.77, 2.79, 2.82, 2.85], "N": [2.95, 2.97, 3.45, 3.57], "Si": [3.03, 3.42]}, "guest_Voronoi_volume_A3": 16.1, "largest_move_of_the_host_A": 0.12, "guest_Bader_charge_e": 0.85, "guest_Hirshfeld_moment_muB": 0.0, "segregation_energy_eV": -0.76}, "PBEsol": {"guest_Hirshfeld_moment_muB": 0.0}, "RPBE": {"guest_Hirshfeld_moment_muB": 0.0}}, {"form": "in place of Rh, 1.1 Å from the plane", "such_places_per_nm2": 0.64, "r²SCAN": {"site_without_the_guest": {"neighbours": "9 Rh at a mean 2.64 Å and 4 N at a mean 3.22 Å", "Voronoi_volume_A3": 15.1}, "guest_to_neighbours_A": {"Rh": [2.59, 2.59, 2.59, 2.79, 2.79, 2.79, 2.85, 2.86, 2.86], "N": [3.0, 3.08, 3.08, 3.08]}, "guest_Voronoi_volume_A3": 15.9, "largest_move_of_the_host_A": 0.07, "guest_Bader_charge_e": 0.86, "guest_Hirshfeld_moment_muB": 0.0, "segregation_energy_eV": -0.65}}, {"form": "in place of Rh, 0.9 Å from the plane", "such_places_per_nm2": 1.92, "r²SCAN": {"site_without_the_guest": {"neighbours": "1 N at a mean 2.08 Å and 9 Rh at a mean 2.71 Å", "Voronoi_volume_A3": 14.3}, "guest_to_neighbours_A": {"N": [2.18], "Rh": [2.68, 2.68, 2.7, 2.75, 2.75, 2.91, 2.92, 2.94, 2.94]}, "guest_Voronoi_volume_A3": 15.7, "largest_move_of_the_host_A": 0.16, "guest_Bader_charge_e": 0.98, "guest_Hirshfeld_moment_muB": 0.0, "segregation_energy_eV": -0.55}}, {"form": "in place of Rh, 3.2 Å from the plane", "such_places_per_nm2": 0.64, "r²SCAN": {"site_without_the_guest": {"neighbours": "12 Rh at a mean 2.69 Å", "Voronoi_volume_A3": 13.8}, "guest_to_neighbours_A": {"Rh": [2.73, 2.73, 2.73, 2.76, 2.76, 2.76, 2.76, 2.76, 2.76, 2.77, 2.77, 2.77]}, "guest_Voronoi_volume_A3": 14.8, "largest_move_of_the_host_A": 0.14, "guest_Bader_charge_e": 0.84, "guest_Hirshfeld_moment_muB": 0.0, "segregation_energy_eV": -0.47}}, {"form": "in place of Rh, 0.9 Å from the plane", "such_places_per_nm2": 1.92, "r²SCAN": {"site_without_the_guest": {"neighbours": "1 N at a mean 2.47 Å, 1 Si at a mean 2.49 Å and 9 Rh at a mean 2.71 Å", "Voronoi_volume_A3": 15.0}, "guest_to_neighbours_A": {"Rh": [2.65, 2.68, 2.69, 2.69, 2.77, 2.79, 2.79, 2.83, 2.85], "N": [2.65, 3.3], "Si": [2.78]}, "guest_Voronoi_volume_A3": 16.3, "largest_move_of_the_host_A": 0.21, "guest_Bader_charge_e": 0.85, "guest_Hirshfeld_moment_muB": 0.0, "segregation_energy_eV": -0.36}}, {"form": "in place of Rh, 0.8 Å from the plane", "such_places_per_nm2": 1.92, "r²SCAN": {"site_without_the_guest": {"neighbours": "1 N at a mean 2.11 Å and 9 Rh at a mean 2.72 Å", "Voronoi_volume_A3": 14.3}, "guest_to_neighbours_A": {"N": [2.25], "Rh": [2.64, 2.71, 2.72, 2.72, 2.73, 2.82, 2.85, 2.86, 2.89], "Si": [3.07, 3.1, 3.37]}, "guest_Voronoi_volume_A3": 15.4, "largest_move_of_the_host_A": 0.13, "guest_Bader_charge_e": 0.95, "guest_Hirshfeld_moment_muB": 0.0, "segregation_energy_eV": -0.34}}, {"form": "in place of Rh, 1.0 Å from the plane (the tightest site)", "such_places_per_nm2": 1.92, "r²SCAN": {"site_without_the_guest": {"neighbours": "1 N at a mean 2.08 Å, 1 Si at a mean 2.40 Å and 9 Rh at a mean 2.69 Å", "Voronoi_volume_A3": 12.8}, "guest_to_neighbours_A": {"N": [2.17], "Si": [2.62], "Rh": [2.62, 2.67, 2.68, 2.72, 2.73, 2.79, 2.81, 2.81, 2.88]}, "guest_Voronoi_volume_A3": 14.0, "largest_move_of_the_host_A": 0.17, "guest_Bader_charge_e": 0.94, "guest_Hirshfeld_moment_muB": 0.0, "segregation_energy_eV": 0.42}}], "lowest_form": {"segregation_energy_eV": {"r²SCAN": -0.76, "PBEsol": -0.81, "RPBE": -0.71}, "agreement": "The methods agree on the sign. In r²SCAN, PBEsol and RPBE the interface binds the guest. They span 0.10 eV, or 12% of the largest."}, "cohesion": {"method": "The cell is parted between its two materials by 13 Å of vacuum, with a dipole correction, and relaxed. The change in the work of separation is the guest's energy on the faces less that in its lowest form at the interface (Rice and Wang's measure), so a positive one strengthens it and a negative one embrittles it. This is ideal brittle parting, with no plasticity, and it matters only as far as the guest gathers there. r²SCAN relaxed 3 of the potential's forms on the faces. The two materials stay joined at the cell's second interface.", "lab_check": "This sort missed its lab check, of the sign of a guest's effect on adhesion. With the guest in the lowest form that counted on either face, r²SCAN (in some cases r²SCAN+rVV10) had the right sign in 12 of 13 cases where it lowers a measured adhesion, and in 6 of 11 where it raises one (3 of 11 before we found values on oxides' faces unsound, and stopped counting them). With the guest kept on the wire's face those were 9 of 13 and 9 of 11. Most of the measurements are loose, and a bare face can be far more reactive than a real one.", "doubts": ["Some of these results are doubtful; see the notes after them."], "with_the_guest_on_the_face_of_the_wire": {"form": "in place of Rh, 0.4 Å beyond the outermost plane of the face of Rh", "r²SCAN": {"site_without_the_guest": {"neighbours": "9 Rh at a mean 2.67 Å"}, "guest_off_that_site_A": 0.45, "guest_to_neighbours_A": {"Rh": [2.77, 2.77, 2.77, 2.77, 2.77, 2.78, 3.0, 3.02, 3.02]}, "largest_move_of_the_host_A": 0.06, "guest_Bader_charge_e": 0.62, "guest_Hirshfeld_moment_muB": 0.0, "change_in_work_function_eV": -0.06, "segregation_energy_eV": -1.35}, "PBEsol": {"guest_Hirshfeld_moment_muB": 0.0}, "RPBE": {"guest_Hirshfeld_moment_muB": 0.0}, "change_in_work_of_separation_eV_per_guest": {"r²SCAN": -0.6, "PBEsol": -0.66, "RPBE": -0.57}, "at_this_coverage": {"r²SCAN": {"J_m2": -0.06, "percent_of_the_clean_work": -2.5}}, "agreement": "The methods agree on the sign. In r²SCAN, PBEsol and RPBE it lowers the work of separation of the interface. They span 0.09 eV, or 14% of the largest."}, "with_the_guest_on_the_face_of_the_other_material": {"form": "added, 1.3 Å beyond the outermost plane of the face of Si3N4", "r²SCAN": {"guest_to_neighbours_A": {"N": [2.54, 2.59], "Si": [2.8, 3.13]}, "largest_move_of_the_host_A": 0.3, "guest_Bader_charge_e": 0.65, "guest_Hirshfeld_moment_muB": 0.39, "change_in_work_function_eV": -0.34, "segregation_energy_eV": 0.07}, "PBEsol": {"guest_Hirshfeld_moment_muB": 0.37}, "RPBE": {"guest_Hirshfeld_moment_muB": 0.36}, "change_in_work_of_separation_eV_per_guest": {"r²SCAN": 0.83, "PBEsol": 0.85, "RPBE": 0.63}, "at_this_coverage": {"r²SCAN": {"J_m2": 0.09, "percent_of_the_clean_work": 3.4}}, "agreement": "The methods agree on the sign. In r²SCAN, PBEsol and RPBE it raises the work of this parting, which isn't the easiest. They span 0.22 eV, or 26% of the largest."}, "notes_on_the_results": {"doubts": ["In r²SCAN, on the faces, the cell without the guest is magnetic, which may be an artefact.", "In r²SCAN, on the faces, the final single point has forces of up to 0.27 eV/Å, so the form may lie somewhat lower.", "So its faces are metastable, and the value of a guest that disturbs them is unsure by up to about 0.7 eV.", "The bare Si3N4 is rough and soft. "]}}, "structure": {"about": "The lowest form at the interface, relaxed in r²SCAN, in Å, from the guest outwards. The interface is normal to z.", "cell": [[13.437, 0.0, 0.0], [-6.718, 11.637, 0.0], [0.0, 0.0, 22.73]], "atoms": "In 0.00 0.00 0.00; Rh 1.23 -2.37 -0.13; Rh -1.26 2.37 -0.10; Rh 1.40 2.32 -0.13; Rh 2.72 -0.15 -0.15; Rh -1.44 -2.37 -0.03; Rh -2.77 0.05 -0.15; Rh 1.33 0.70 -2.35; Rh -1.38 0.74 -2.35; Rh -0.07 -1.64 -2.33; N 1.17 -1.90 1.93; N -0.91 2.06 1.94; Si -2.17 -0.90 1.90; Si 0.61 -0.96 3.22; N 1.27 0.67 3.14; N -1.15 -0.82 3.28; N -3.21 0.54 1.93; Rh 0.01 3.06 -2.26; Si 0.20 2.07 3.22; Rh 2.62 -1.65 -2.32; Rh -2.73 -1.61 -2.29; Si -2.60 2.23 1.91; N -3.20 -2.25 1.85; Si 1.86 -3.46 1.90; N 3.53 1.90 1.91; Si 3.01 0.92 3.20; Rh 4.02 2.10 -0.12; Rh -2.72 3.03 -2.20; Rh 0.04 4.63 0.02; Rh 2.70 3.00 -2.32; Rh 3.89 -2.55 -0.18; Rh 4.02 0.64 -2.30; Rh -4.08 2.39 0.03; Rh -4.08 -2.39 -0.01; Rh -0.12 -4.73 0.04; Rh 1.30 -3.98 -2.21; Rh -0.03 1.48 -4.52; Rh -1.39 -0.86 -4.48; Rh 1.29 -0.87 -4.51; Rh -4.08 0.72 -2.37; Rh -1.35 -3.95 -2.34; Si 4.30 -1.46 1.85; N 1.21 3.50 3.29; Si 1.65 4.35 1.86; N 3.77 -0.66 3.28; N 1.06 -1.79 4.71; N 3.64 -3.13 1.91; N -0.74 2.10 4.71; Si -2.16 -0.75 4.72; Si -4.99 0.42 1.85; Rh -2.68 4.64 0.04; Rh 2.84 4.56 -0.18; Rh 5.38 -0.16 -0.02; Rh -2.74 -4.67 -0.28; Rh -5.44 -0.14 -0.29; Rh 2.67 1.46 -4.54; Rh -2.71 1.48 -4.51; Rh 2.55 -4.86 0.04; N -3.05 3.15 3.31; Rh -0.03 -3.19 -4.53; N 1.30 -4.31 3.30; N -3.19 0.68 4.69; Si -2.49 2.29 4.72; Si -3.73 -3.05 3.27; Si 4.56 3.26 1.90; Rh -1.37 5.32 -2.33; Rh 1.34 5.37 -2.29; N -0.81 -5.68 1.81; Rh 1.31 3.80 -4.48; Rh -1.37 3.78 -4.48; Rh 5.34 -1.68 -2.30; N 3.41 4.64 1.91; Si 1.77 -3.39 4.72; Rh 4.00 -0.87 -4.49; N -3.20 -2.17 4.70; Rh 2.63 -3.18 -4.49; N 3.52 1.72 4.69; Rh -5.40 -1.69 -2.34; Rh -4.06 -0.87 -4.51; Rh 3.99 -4.01 -2.38; Rh -4.10 -3.94 -2.34; Rh -2.71 -3.19 -4.51; Si 0.58 -0.93 6.13; N -5.60 2.05 1.81; Si -2.53 -5.39 1.85; N 1.28 0.68 6.12; N -1.18 -0.76 6.16; N -5.45 -0.38 3.32; N -3.00 -4.61 3.32; Si 0.25 2.10 6.13; N 6.01 -1.67 1.81; Si 4.23 -1.57 4.70; Si 0.23 -5.69 3.21; Rh -5.41 3.01 -2.31; Si 1.76 4.36 4.71; N 3.52 -3.19 4.68; Rh -0.05 -0.09 -6.67; N -3.18 5.68 1.81; Si 4.64 -4.61 1.84; Si -3.71 4.77 3.21; Si -4.94 0.49 4.72; Si 3.03 0.87 6.13; Rh -6.70 2.16 0.03; Rh -5.41 4.56 -0.18; Rh 4.00 3.77 -4.48; Rh -4.06 5.33 -2.32; Rh 6.67 -2.45 0.00; Rh -4.06 3.77 -4.46; Rh 5.33 1.47 -4.50; Rh 1.30 2.25 -6.68; Rh 2.66 -0.09 -6.67; Rh 5.41 -4.74 -0.29; Rh -6.77 0.70 -2.34; Rh -2.71 -0.09 -6.68; N 1.27 3.53 6.16; Rh 1.32 -5.51 -4.47; Rh -5.43 1.48 -4.52; Rh -1.39 -2.43 -6.67; N 3.76 -0.73 6.15; Rh -1.36 -5.51 -4.52; Rh -1.37 2.22 -6.78; Si 4.56 3.13 4.71; Rh 1.32 -2.39 -6.79; N -0.73 -5.65 4.68; N 3.52 4.55 4.69; Si -6.12 2.96 3.21; N -2.96 3.15 6.16; N 1.27 -4.23 6.15; N -5.67 2.10 4.68; Si -2.49 -5.48 4.73; Rh 5.34 -3.19 -4.51; N -5.44 4.56 3.12; Si -3.69 -3.01 6.15; N 5.98 -1.77 4.70; N 1.05 -1.78 7.58; Si 6.98 -1.78 3.24; N -0.73 2.12 7.58; Si -2.15 -0.73 7.61; N 5.55 -4.62 3.31; N -3.19 5.59 4.68; Si 4.55 -4.61 4.72; Rh -0.05 4.57 -6.66; Rh -4.02 2.24 -6.65; Rh 6.69 -0.85 -4.50; Rh 3.98 -2.40 -6.68; Rh 6.73 -3.94 -2.34; Rh 3.96 2.24 -6.78; Rh 3.99 -5.54 -4.52; Rh -0.05 -4.72 -6.71; Rh -4.04 -2.43 -6.72; N -5.45 -0.35 6.17; N -2.96 -4.62 6.17; N -3.19 0.68 7.62; Si -2.48 2.29 7.59; Si 0.25 -5.66 6.13; Rh 2.64 4.55 -6.67; Si 1.78 -3.39 7.59; N -3.17 -2.17 7.58; N 3.54 1.71 7.57; Rh 5.35 -0.09 -6.67; Rh -2.70 4.57 -6.71; Rh 2.63 -4.70 -6.65; Si -3.69 4.75 6.13; Rh -5.41 -0.07 -6.68; Rh -2.72 -4.76 -6.68; Si 4.24 -1.59 7.60; Rh -8.07 3.02 -2.20; Rh 1.30 0.69 -8.79; Rh -6.75 5.36 -2.31; Si 1.78 4.37 7.60; Rh -6.77 3.79 -4.46; N 3.53 -3.20 7.61; Rh -0.04 -1.74 -8.85; Si 0.58 -0.92 9.01; Si -4.94 0.49 7.61; N -7.86 3.18 3.30; Rh -7.94 4.51 0.05; N 1.29 0.69 9.04; N -1.17 -0.73 9.05; Si -6.14 2.95 6.12; N 7.97 -3.22 3.21; Rh -1.37 0.66 -9.07; Si 0.26 2.11 9.01; Si 7.26 -4.81 3.23; Rh 8.07 -4.73 -0.02; N -5.43 4.56 6.11; Rh -0.13 3.06 -8.85; Si 4.57 3.14 7.59; Si 6.96 -1.78 6.14; N -0.73 -5.63 7.57; N 5.54 -4.63 6.16; Rh -2.71 -1.69 -8.99; Si 3.04 0.87 9.01; N 3.53 4.56 7.62; Rh 2.65 -1.61 -9.07; Rh -5.41 4.56 -6.60; N -5.67 2.09 7.57; Si -2.48 -5.46 7.62; Rh -4.01 0.72 -8.81; N 7.66 -5.70 1.80; Rh 6.67 -5.52 -4.51; Rh 6.67 -2.38 -6.72; Rh 5.32 -4.75 -6.68; Rh 4.07 0.74 -8.85; Rh 8.03 -3.19 -4.59; Rh -6.77 2.22 -6.71; N 1.30 3.53 9.05; Rh -2.74 2.99 -8.94; N 5.99 -1.76 7.58; N 3.75 -0.74 9.05; Rh 1.32 -3.96 -8.94; Rh 2.61 3.01 -9.07; N -3.17 5.59 7.57; N -2.96 3.14 9.02; Si 4.57 -4.61 7.61; N 1.29 -4.23 9.02; Rh -1.45 -4.06 -9.11; Si -3.68 -2.99 9.03; Rh -5.30 -1.55 -8.82; Rh 3.93 -3.93 -8.81; N -7.89 3.12 6.15; Rh 1.24 5.34 -8.99; Rh -4.06 -4.12 -8.82; N 8.00 -3.20 6.14; N -5.45 -0.35 9.06; N -2.95 -4.60 9.06; Rh 5.36 -1.60 -8.99; Si 0.26 -5.65 9.01; N 1.09 -1.79 10.43; N -0.75 2.11 10.43; Si 7.29 -4.81 6.13; N 7.76 -5.67 4.69; Rh -1.44 5.44 -9.11; Rh -5.39 3.00 -8.75; Si -2.14 -0.69 10.53; Si -3.67 4.75 9.01; N -1.11 -0.65 -10.78; Si 0.63 -0.95 -10.87; N 1.30 0.69 -10.92; Si -2.50 2.29 10.49; Rh -4.08 5.37 -8.75; Si 0.21 2.08 -10.87; Rh -9.40 5.36 -2.38; N -3.21 0.68 10.60; N -3.19 -2.08 10.43; N 3.55 1.75 10.43; Si 1.81 -3.40 10.49; Si -6.14 2.95 9.00; Rh -6.65 0.68 -9.11; Si 3.05 0.93 -10.87; N 1.35 3.44 -10.78; N 3.66 -0.73 -10.78; Rh -8.12 4.52 -6.65; Si 4.21 -1.60 10.53; N -5.42 4.56 9.02; Rh 7.99 -4.76 -6.72; Si 6.96 -1.78 9.02; Si 1.82 4.36 10.53; N 5.56 -4.63 9.06; N 3.56 -3.22 10.60; Rh 6.53 -3.91 -8.82; Si -4.96 0.48 10.54; Rh 9.36 -5.52 -4.51; N -2.96 3.22 -10.92; Si -3.62 -2.86 -10.83; N 1.23 -4.27 -10.92; Si 4.58 3.17 10.49; N -0.75 -5.66 10.42; N -2.80 -4.41 -10.79; N -5.62 2.08 10.42; N 3.55 4.59 10.60; Si -2.47 -5.43 10.54; N 5.94 -1.81 10.43; N -5.67 -0.31 -10.79; N 7.77 -5.67 7.58; N -3.17 5.64 10.42; Si 0.24 -5.63 -10.90; Rh -6.79 5.32 -8.75; N -7.89 3.14 9.02; Si 4.60 -4.63 10.54; Si -3.65 4.76 -10.90; Rh -8.13 3.03 -8.94; N 8.01 -3.19 9.04; Si 7.31 -4.81 9.02; Si -6.14 2.94 -10.90; Si 6.83 -1.80 -10.83; N -5.42 4.57 -11.00; N 5.65 -4.85 -10.79; N -7.81 3.11 -10.92; N 8.02 -3.19 -10.92; Rh -9.46 5.27 -8.81; Si 7.40 -4.91 -10.83; N 7.86 -5.68 10.43"}, "run_times": ["relaxations with the learned potential PET-MAD, which propose the guest's sites, 3 runs (108 to 293 atoms): 192 to 959 s each on 16 vCPUs (AMD EPYC).", "r²SCAN relaxation, 3 runs (108 to 109 atoms): 135 to 1,708 s each on 8 vCPUs (AMD EPYC, Intel Xeon).", "r²SCAN single point, with a search for lower electronic states, in the DFT code, 3 runs (108 to 293 atoms): 35 to 326 s each on one H200.", "r²SCAN single point, with a search for lower electronic states, in the DFT code (108 atoms): 553 s on 16 vCPUs (Intel Xeon).", "PBEsol stresses of the perfect crystal, for its lattice, in the DFT code (1 atoms): 6 s on 16 vCPUs (AMD EPYC).", "PBEsol single point, with a search for lower electronic states, in the DFT code (108 atoms): 191 s on 16 vCPUs (AMD EPYC 9755).", "PBEsol single point, with a search for lower electronic states, in the DFT code, 4 runs (108 to 294 atoms): 25 to 204 s each on one H100.", "RPBE stresses of the perfect crystal, for its lattice, in the DFT code (1 atoms): 5 s on 16 vCPUs (AMD EPYC).", "RPBE single point, with a search for lower electronic states, in the DFT code (108 atoms): 225 s on 16 vCPUs (AMD EPYC).", "RPBE single point, with a search for lower electronic states, in the DFT code, 3 runs (108 to 293 atoms): 24 to 97 s each on one H200.", "r²SCAN relaxation, 11 runs (293 atoms): 259 to 601 s each on 16 vCPUs (AMD EPYC, Intel Xeon).", "r²SCAN single point, with a search for lower electronic states, in the DFT code, 7 runs (293 atoms): 1,760 to 5,678 s each on 32 vCPUs (AMD EPYC, Intel Xeon).", "PBEsol single point, with a search for lower electronic states, in the DFT code, 2 runs (293 atoms): 42 to 79 s each on one H200.", "RPBE single point, with a search for lower electronic states, in the DFT code, 3 runs (293 to 294 atoms): 53 to 191 s each on one H100.", "r²SCAN relaxation (294 atoms): 362 s on 32 vCPUs (Intel Xeon 6975P-C).", "r²SCAN relaxation, 2 runs (293 to 294 atoms): 20 to 25 s each on one H100.", "r²SCAN single point, with a search for lower electronic states, in the DFT code, 2 runs (293 to 294 atoms): 346 to 535 s each on one H100."]}